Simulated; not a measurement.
{"formula": "CuInO2", "space_group": "R-3m", "property": "spin–orbit splittings at the band edges", "method": {"name": "r²SCAN with spin–orbit coupling", "program": "dft", "known_error": "In our tests on 11 semiconductors with no atom heavier than tellurium, r²SCAN's split-off energies were typically 5% under the measured ones (in Carrier and Wei, arXiv:cond-mat/0403409), while its gaps are usually too narrow, and its spin splittings have had only one test against measurement (Sakano et al., arXiv:1205.3005)."}, "notes": ["The bands, and so the gap, were made self-consistent with spin–orbit coupling, with no atom moved.", "The crystal has an inversion, which with time reversal keeps every level twofold, so no band's spins are split.", "Coordinates of k are in the reciprocal axes of the conventional cell.", "The remaining notes are on the crystal's structure and ground state.", "r²SCAN binds monovalent Cu in oxides too weakly against divalent Cu and the metal, by about 0.1 eV for each Cu atom in our test against measurement. So it makes Cu₂O unstable against CuO and Cu, though the real one is stable.", "r²SCAN puts Cu's and Ag's filled d levels too high, so such a compound's gap is typically 0.8 to 1.5 eV too narrow, and can close."], "structure": {"cell": {"a": 3.307, "c": 17.317}, "sites": [["Cu", "3a", 0, 0, 0], ["In", "3b", 0, 0, 0.5], ["O", "6c", 0, 0, 0.1056]], "relaxed_in": "r²SCAN", "starting_structure": "a measured one from the Crystallography Open Database"}, "values": {"r²SCAN_gap_without_the_coupling_eV": 0.68, "r²SCAN_gap_with_the_coupling_eV": 0.67, "valence_top_at": "near k = (0.28, 0.36, 0.9)", "conduction_bottom_at": "Γ", "valence_spin_splitting_meV": 0, "valence_spin_splitting_coefficient_α_eV_Å": 0, "conduction_spin_splitting_meV": 0, "conduction_spin_splitting_coefficient_α_eV_Å": 0}, "ground_state": {"method": "r²SCAN", "program": "dft", "energy_above_hull_meV_per_atom": 21, "magnetic_order": "none"}, "notes_on_the_results": {"notes": ["Without the coupling, neither edge is a threefold level that lies clear of the other bands, so no split-off energy is given."]}, "run_times": {"this_property": ["r²SCAN+SOC single point with band energies (4 atoms, 256 k-points, with a search for the band edges): 51 s on 4 vCPUs (AMD EPYC)."]}}